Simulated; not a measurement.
{"formula": "Cu2P7", "space_group": "C2/m", "property": "point defect", "of": {"defect": "P vacancy", "site": ["P", "8j", 0.0192, 0.2538, 0.5781]}, "method": {"name": "DD-RSH-CAM supercell at one k-point, with the atoms held where r²SCAN left them after a search in PBEsol, and corrected for its size", "program": "VASP 6.6.1, with our DFT code for the band gap and the permittivities, our DFT code for the step to the valence-band top, and pydefect 0.10.1 for the correction", "known_error": "This sort of defect wasn't checked systematically, but donors' levels deeper than 0.1 eV were 0.4 eV from measured ones on average, and anion vacancies' 0.2 eV. Any check of this hybrid's levels against measurement, here or in the notes, used r²SCAN's step from the supercell's highest filled level to the valence-band top. None was repeated with the hybrid's own step, which is used here. That step is calculated in our DFT code, and is taken to be the same in VASP."}, "caution": "Some of these results are doubtful; see the notes after them.", "values": {"host_band_gap_eV": 1.28, "stable_charges": [1, 0, -1], "further_charges_may_be_stable": true, "transition_levels": [{"charges": "+1/0", "above_valence_band_eV": 0.71, "below_conduction_band_eV": 0.57}, {"charges": "0/-1", "above_valence_band_eV": 1.24, "below_conduction_band_eV": 0.03}]}, "structure": {"cell": {"a": 12.646, "b": 7.243, "c": 14.646, "beta": 107.51}, "sites": [["Cu", "4i", 0.0337, 0, 0.3557], ["Cu", "4i", 0.1562, 0, 0.9669], ["Cu", "4i", 0.2813, 0, 0.5732], ["Cu", "4i", 0.3809, 0, 0.2061], ["P", "4i", 0.1042, 0, 0.796], ["P", "4i", 0.2233, 0, 0.4074], ["P", "4i", 0.3462, 0, 0.0442], ["P", "4i", 0.472, 0, 0.6445], ["P", "8j", 0.0192, 0.2538, 0.5781], ["P", "8j", 0.0924, 0.2646, 0.0181], ["P", "8j", 0.1195, 0.3425, 0.1692], ["P", "8j", 0.2017, 0.2422, 0.6225], ["P", "8j", 0.2053, 0.2346, 0.7758]], "relaxed_in": "r²SCAN", "starting_structure": "a calculated one from the Materials Project"}, "ground_state": {"method": "r²SCAN", "program": "our DFT code", "energy_above_hull_meV_per_atom": 0, "magnetic_order": "none"}, "notes_on_the_results": {"notes": ["Charges from +3 to −3 were calculated, in a supercell of 108 atoms whose images lie 12.6 Å apart. There, at one mean-value k-point, away from Γ, VASP relaxed 24 defect structures with PBEsol, and then, with r²SCAN, the best at each charge that the defect held. A relaxation stops, often at its first step in the second functional, once it is predicted to gain under 4 meV more in the first or 8 meV in the second, and that gain is counted. One that runs out of steps may have up to 50 meV left. The size correction (after Kumagai and Oba) uses a static permittivity of 12.8 to 13.3 by axis. Of three sites it is on the one that is lowest at a charge of +1, by 0.91 and 1.22 eV in PBEsol. Its other charges were started only there, and on another site its levels may differ. Of the nine sites that P has, only three were calculated.", "VASP then ran DD-RSH-CAM on four of the defect's structures and on the perfect cell, with the atoms held. Those are the states that were stable in r²SCAN or might become so, and the hybrid hasn't tested any other charge. The valence-band top is the perfect cell's highest level, moved by DD-RSH-CAM's own step from its k-point to the true top, and the gap of 1.3 eV is DD-RSH-CAM's by our DFT code. The step from the perfect cell's highest filled level to the valence-band top is 0.26 eV, by two DD-RSH-CAM runs in our DFT code on r²SCAN's structures: the perfect supercell at its one k-point, and the crystal's own cell on a k-mesh. Having only one k-point shifts that level, usually downwards through the exact exchange, and counting the step from it cancels that error. DD-RSH-CAM's share of exact exchange falls from 100% at short range to 8% at long range, which is the inverse of the crystal's electronic permittivity, and is half way between at 0.4 Å. In our tests DD-RSH-CAM gives Cu₂O its measured gap, but makes those of CuCl, CuBr and CuI 0.5 to 0.8 eV too wide.", "As the Fermi level rises through the gap, the defect's charge seems to go from +1 to 0, then −1. (+1/0) lies 0.71 eV above the valence-band top and 0.57 eV below the conduction-band bottom. (0/−1) lies 1.24 eV above the valence-band top and 0.03 eV below the conduction-band bottom.", "At a charge of +1, one P atom nearby moves 1.9 Å, into the empty site (so that the vacancy is then on that atom's site), and then has 2 P at 2.19 Å and 1 Cu at 2.40 Å. At a charge of 0, with one unpaired electron and 59% of the atoms' spin on two P, one P atom nearby moves 2.0 Å, into the empty site (so that the vacancy is then on that atom's site), and then has 2 P at 2.18 Å and 1 Cu at 2.31 Å. At a charge of −1, one P atom nearby moves 2.0 Å, into the empty site (so that the vacancy is then on that atom's site), and then has 2 P at 2.18 Å and 1 Cu at 2.27 Å.", "At a charge of +1, 0 and −1 the vacancy has moved from the site that is named to a neighbouring one, which may be of another kind. Only the nearest neighbours are listed, so longer bonds may be left out.", "The study in r²SCAN has these doubts, which the hybrid hasn't tested. A separate search, for the crystal's doping limits, found this defect lower at a charge of −2 and −3, though perhaps on another site. So a stable charge or a level may be missing or wrong here.", "The level (0/−1) lies so near the conduction-band bottom that the charge −1 may not be stable.", "Separate calculations, on this crystal or similar ones, suggest that, at a charge of −2 or −3, the vacancy may have a lower structure than this search found, in which an atom of another element has left its own site for the empty one. So the values that this is estimated to change most aren't given, and others may be off by some tenths of an eV. The other values and notes are for the structures that were found, which may persist behind a barrier that wasn't calculated.", "The remaining notes are on the crystal's structure and ground state.", "At its size, the gap in r²SCAN is typically 20 to 40% too narrow, by our tests, and can be under half the real one."]}, "run_times": {"this_property": ["Our DFT code, r²SCAN DFPT permittivity and Born charges with their ground state (36 atoms, 64 k-points, further k-points of its own for the field's response): 5.2 min on 16 vCPUs (Intel Xeon).", "Our DFT code, RPA@r²SCAN dielectric matrix at one q-point with its ground state (36 atoms, 3 k-points, 2,668 empty bands, 100 eV screening cutoff): 5.8 min on 16 vCPUs (Intel Xeon).", "Our DFT code, DD-RSH-CAM single point (36 atoms, 30 k-points): 6.3 min on 32 vCPUs (Intel Xeon).", "Our DFT code, DD-RSH-CAM's screened stand-in single point with band energies (36 atoms, 30 k-points, bands at 1 k-point): 8.9 min on 32 vCPUs (Intel Xeon).", "Our DFT code, r²SCAN single point (36 atoms, 15 k-points): 27 s on 4 vCPUs (Intel Xeon Platinum 8223CL).", "Our DFT code, HSE06 single point with band energies (36 atoms, 30 k-points, bands at 1 k-point): 8.2 min on 32 vCPUs (Intel Xeon).", "Our DFT code, r²SCAN single point with band energies (36 atoms, 32 k-points, bands at 4 k-points): 19 s on 4 vCPUs (AMD EPYC 9R45).", "Our DFT code, r²SCAN DFPT Γ-point phonons, permittivity and Born charges with their ground state (36 atoms, 64 k-points, further k-points of its own for the field's response): 10 min on 16 vCPUs (Intel Xeon 6975P-C).", "pydefect, finite-size charge corrections, 28 runs: 2 to 4 s each on 4 vCPUs, summing to 88 s.", "Our DFT code, DD-RSH-CAM single point of the perfect supercell for the step to the valence-band top (108 atoms, 1 k-point): 58 s on 16 vCPUs (Intel Xeon).", "Our DFT code, DD-RSH-CAM single point with band edges for the step to the valence-band top (36 atoms, 32 k-points): 2.0 min on 16 vCPUs (Intel Xeon).", "Its runs, timed or not, include those on the perfect crystal, and the semilocal search for the defect's structures."]}}